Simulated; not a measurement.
{"material": "amorphous SiO₂/largely crystalline HfO₂ with an oxide layer of 75% Te and 25% La", "family": "dipole layers between amorphous silica and largely crystalline hafnia", "design": {"dopant": "Te", "codopant": "La", "share": 25}, "added_cations_1e14_per_cm2": {"La": 1.81, "Te": 5.44}, "method": "Learned potentials made this structure. NEP89 quenched the two films, and PET-MAD relaxed them, and then, with every mass set to 25 u, melted the middle of the stack at 5000 K, held it at 3200 K for 4.5 ps, cooled it to 1400 K in 9 ps and then to 100 K, and relaxed it. r²SCAN at 500 eV (PAW, Γ point, dipole correction) then relaxed it for up to 12 steps, towards 0.12 eV/Å. Atoms tagged 0 stayed where the potentials put them, and those tagged 2 moved as one body. The undoped stacks' and crystalline oxides' values were calculated beforehand in the DFT code, with the same PAW files. A threshold shift is the vacuum step of a blank, which is the same stack with a layer of HfO₂, less this stack's.", "check_against_measurements": "This method missed its check: for six elements, differences between mean shifts were 0.32 V off, where 0.25 was allowed and predicting no change gives 0.44. That supports a large change's direction, and not its size. The other quantities are unchecked. No measured shift was compared for Te.", "limits": "There is no silicon channel, gate metal or fixed charge, and the layer was put at the interface by hand. The potentials have no explicit long-range electrostatics. PET-MAD's energies favour large dipoles more than r²SCAN's do, so it probably exaggerates differences between layers. The slab's free faces can set its gap. The melt's height is fixed by an assumed volume for each oxide, which the added thickness mostly repeats.", "note": "This is one small glass. Its step scatters from glass to glass by 0.6 to 1.2 V, depending on the layer, so only the mean of many is a prediction. A state's shares are as the DFT code divides it among the atoms, and another division would give other shares.", "zero_of_the_shifts": "The blank only adds HfO₂ to HfO₂, which should shift nothing, yet its vacuum step lies 0.26 ± 0.05 V from that of the stack with no layer, for an unknown cause. So the zero of these shifts is unsure by about that much, and those from the blank were mostly more negative than the measured ones.", "threshold_shift_of_all_cells_V": {"mean": -0.716, "standard_error": 0.081, "cells": 128, "mean_from_the_stack_with_no_layer": -0.451}, "r2SCAN": {"vacuum_step_hafnia_less_silica_eV": 0.063, "slab_gap_eV": 2.4, "highest_filled_state_shares": {"O": 0.95, "Si": 0.0, "Hf": 0.03, "Te": 0.01, "La": 0.01}, "lowest_empty_state_shares": {"O": 0.42, "Si": 0.01, "Hf": 0.0, "Te": 0.56, "La": 0.0}, "threshold_shift_V": -1.588, "largest_force_left_eV_per_angstrom": 0.819, "dopants": {"La": {"effective_coordination_number": 5.82, "oxygen_bond_angstrom": 2.47, "share_of_its_oxygens_on_Si": 0.0, "share_of_its_oxygens_on_Hf": 0.92}, "Te": {"effective_coordination_number": 3.35, "oxygen_bond_angstrom": 1.939, "share_of_its_oxygens_on_Si": 0.18, "share_of_its_oxygens_on_Hf": 0.47}}, "Si_O_Si_bridges": 46, "oxygens_on_one_Si": 4, "O_O_bonds": 0}, "structure_from_the_learned_potentials": {"cell_angstrom": [10.5, 10.5, 30.0], "elements": "O Si Si O O O Si O O O O Si O Si Si O Si Si O O O Si Si O O O O O O O O O Si O O O Si Si O O O Si O O O O Si O Si O Si O O O O Si O O Si Si O O Si Si O O Si O Si O O O Hf O O Hf O O Hf O O O Hf Hf Hf O O Hf O O Hf O O Hf O O O Hf O O O O O O Hf Hf O O O O O O O O O O O Hf Hf O O O O O O Hf Hf O O Hf O O Hf Hf Hf O O O O Hf O Hf Hf Hf Te Te O O La O La O O O O O Te Te Te O O O O Te O O O", "tags": "11011110011110101111101110110111100101000000001100000110011111001001000012212211222112212211122211111112211121121222122111212212221122222111122111111111111111111111111", "positions_angstrom": [[1.352, 2.509, 9.802], [1.705, 7.958, 9.348], [0.545, 3.571, 8.868], [0.235, 2.257, 12.358], [0.094, 4.717, 9.997], [8.412, 3.201, 11.982], [4.734, 2.323, 11.564], [4.433, 6.752, 5.281], [5.133, 9.379, 5.777], [8.377, 9.486, 10.65], [4.848, 5.481, 9.534], [10.078, 6.183, 10.499], [8.525, 0.672, 12.731], [8.955, 9.348, 6.918], [5.23, 9.956, 12.014], [5.259, 4.156, 5.337], [10.442, 7.66, 13.118], [8.166, 9.652, 12.265], [1.243, 8.523, 12.54], [5.781, 3.438, 12.024], [7.161, 5.551, 12.323], [8.358, 6.497, 8.171], [2.334, 9.433, 11.787], [3.309, 2.993, 11.988], [4.963, 1.932, 10.002], [4.256, 7.725, 7.718], [8.659, 6.433, 9.763], [3.593, 3.317, 15.844], [6.817, 6.023, 8.095], [5.036, 1.01, 12.452], [9.1, 8.598, 13.02], [6.588, 9.351, 12.673], [5.838, 0.668, 9.418], [9.848, 2.943, 7.894], [9.446, 10.3, 8.132], [3.827, 9.255, 12.46], [4.066, 5.213, 5.715], [0.817, 1.544, 11.025], [5.896, 3.523, 7.747], [5.955, 1.586, 5.822], [10.474, 4.151, 5.604], [6.244, 3.152, 6.201], [1.408, 8.662, 7.955], [2.59, 8.597, 5.714], [10.284, 9.016, 5.992], [8.441, 7.936, 7.491], [7.168, 4.089, 11.554], [10.026, 0.884, 10.335], [6.064, 0.06, 6.435], [7.864, 3.404, 6.015], [1.165, 8.214, 6.421], [2.559, 4.74, 5.267], [1.379, 4.453, 7.771], [7.434, 1.024, 9.432], [1.916, 0.495, 11.598], [1.242, 4.994, 6.219], [0.971, 6.608, 6.25], [0.323, 7.52, 9.978], [9.213, 2.148, 12.921], [8.815, 0.158, 9.592], [5.461, 9.932, 10.409], [7.122, 4.176, 9.955], [9.262, 3.897, 6.679], [3.867, 6.323, 8.508], [2.538, 8.957, 10.262], [5.434, 0.229, 7.935], [4.122, 8.143, 6.12], [10.166, 6.36, 12.109], [6.134, 4.733, 8.809], [9.126, 5.378, 7.321], [7.634, 10.082, 6.278], [3.843, 5.244, 7.314], [5.654, 10.371, 20.593], [5.564, 7.685, 22.916], [5.563, 10.408, 22.722], [0.2, 2.186, 19.12], [9.064, 7.685, 22.914], [7.316, 5.199, 24.677], [0.454, 7.634, 19.484], [9.931, 2.117, 16.984], [9.066, 10.408, 22.723], [0.313, 2.758, 24.727], [9.064, 3.906, 24.304], [9.11, 4.912, 20.539], [7.382, 2.302, 19.214], [3.813, 5.199, 24.677], [9.062, 2.434, 22.914], [3.806, 7.405, 19.002], [3.813, 8.007, 24.729], [7.313, 2.757, 24.733], [9.099, 10.151, 20.582], [0.214, 1.17, 21.043], [2.372, 8.655, 19.688], [9.065, 9.155, 24.306], [0.314, 8.007, 24.729], [0.314, 10.45, 24.68], [7.093, 8.213, 17.408], [2.156, 4.977, 20.627], [7.054, 3.828, 20.49], [7.775, 0.324, 16.25], [7.342, 6.301, 21.074], [7.344, 9.057, 20.625], [0.29, 9.076, 20.957], [0.313, 5.2, 24.677], [2.064, 3.905, 24.304], [7.309, 2.139, 15.706], [3.836, 6.434, 21.084], [3.82, 0.561, 21.097], [7.314, 10.448, 24.68], [5.791, 0.984, 18.901], [1.572, 3.293, 17.651], [9.065, 5.159, 22.72], [0.164, 7.246, 14.626], [2.064, 10.408, 22.723], [5.564, 5.159, 22.721], [5.564, 2.434, 22.917], [7.318, 1.108, 21.086], [5.564, 3.906, 24.304], [7.313, 6.57, 23.204], [9.254, 8.783, 18.982], [9.091, 3.475, 19.124], [0.35, 6.294, 21.08], [2.064, 2.434, 22.915], [5.631, 6.304, 19.013], [3.814, 2.758, 24.73], [3.813, 1.319, 23.205], [5.541, 5.136, 20.626], [7.314, 8.007, 24.731], [2.063, 5.159, 22.721], [2.064, 9.155, 24.305], [3.889, 4.021, 20.135], [2.356, 1.886, 19.499], [0.313, 6.569, 23.203], [5.565, 9.156, 24.306], [0.312, 1.319, 23.204], [2.063, 7.686, 22.913], [3.814, 10.449, 24.681], [5.097, 8.918, 19.331], [6.959, 2.968, 17.377], [1.91, 10.453, 20.474], [2.071, 6.164, 19.029], [7.313, 1.32, 23.206], [3.813, 6.57, 23.203], [7.472, 7.566, 19.212], [2.958, 4.898, 12.416], [0.477, 3.217, 15.881], [1.602, 9.515, 15.54], [9.133, 6.309, 19.143], [5.649, 9.813, 17.055], [9.1, 2.53, 14.48], [9.901, 10.012, 16.958], [0.632, 7.811, 17.375], [3.638, 7.997, 17.088], [8.884, 0.945, 19.017], [1.795, 4.67, 13.744], [0.554, 3.817, 20.472], [3.519, 1.588, 15.151], [1.872, 7.727, 15.923], [3.412, 2.655, 18.11], [4.48, 5.536, 13.532], [5.496, 1.3, 15.351], [6.702, 4.002, 14.65], [0.786, 0.193, 18.691], [6.32, 5.675, 14.062], [3.361, 0.958, 17.021], [1.38, 1.787, 15.131], [2.52, 6.558, 9.308]]}, "structure_after_r2SCAN": {"cell_angstrom": [10.5, 10.5, 30.0], "elements": "O Si Si O O O Si O O O O Si O Si Si O Si Si O O O Si Si O O O O O O O O O Si O O O Si Si O O O Si O O O O Si O Si O Si O O O O Si O O Si Si O O Si Si O O Si O Si O O O Hf O O Hf O O Hf O O O Hf Hf Hf O O Hf O O Hf O O Hf O O O Hf O O O O O O Hf Hf O O O O O O O O O O O Hf Hf O O O O O O Hf Hf O O Hf O O Hf Hf Hf O O O O Hf O Hf Hf Hf Te Te O O La O La O O O O O Te Te Te O O O O Te O O O", "tags": "11011110011110101111101110110111100101000000001100000110011111001001000012212211222112212211122211111112211121121222122111212212221122222111122111111111111111111111111", "positions_angstrom": [[1.32, 2.499, 9.809], [1.703, 7.961, 9.349], [0.545, 3.571, 8.868], [0.19, 2.176, 12.371], [0.093, 4.725, 9.987], [8.406, 3.169, 11.948], [4.709, 2.258, 11.573], [4.433, 6.752, 5.281], [5.133, 9.379, 5.777], [8.383, 9.384, 10.596], [4.847, 5.483, 9.522], [10.077, 6.187, 10.513], [8.424, 0.632, 12.568], [8.955, 9.348, 6.918], [5.248, 9.881, 11.98], [5.259, 4.156, 5.337], [10.483, 7.696, 13.114], [8.152, 9.575, 12.213], [1.232, 8.54, 12.432], [5.749, 3.388, 12.007], [7.123, 5.445, 12.458], [8.358, 6.497, 8.171], [2.359, 9.43, 11.742], [3.282, 2.931, 11.975], [4.954, 1.89, 10.001], [4.256, 7.725, 7.718], [8.661, 6.429, 9.76], [3.147, 2.605, 15.402], [6.817, 6.023, 8.095], [5.044, 0.933, 12.427], [9.123, 8.607, 13.03], [6.587, 9.238, 12.627], [5.848, 0.644, 9.426], [9.848, 2.943, 7.894], [9.446, 10.3, 8.132], [3.848, 9.169, 12.384], [4.066, 5.213, 5.715], [0.819, 1.513, 11.039], [5.896, 3.523, 7.747], [5.955, 1.586, 5.822], [10.474, 4.151, 5.604], [6.244, 3.152, 6.201], [1.408, 8.662, 7.955], [2.59, 8.597, 5.714], [10.284, 9.016, 5.992], [8.441, 7.936, 7.491], [7.144, 4.051, 11.582], [10.072, 0.784, 10.334], [6.064, 0.06, 6.435], [7.864, 3.404, 6.015], [1.165, 8.214, 6.421], [2.559, 4.74, 5.267], [1.379, 4.453, 7.771], [7.448, 0.987, 9.449], [1.973, 0.505, 11.58], [1.242, 4.994, 6.219], [0.971, 6.608, 6.25], [0.323, 7.513, 9.968], [9.144, 2.072, 12.901], [8.826, 0.107, 9.608], [5.488, 9.88, 10.376], [7.101, 4.2, 9.979], [9.262, 3.897, 6.679], [3.867, 6.323, 8.508], [2.561, 8.988, 10.202], [5.434, 0.229, 7.935], [4.122, 8.143, 6.12], [10.156, 6.384, 12.119], [6.134, 4.733, 8.809], [9.126, 5.378, 7.321], [7.634, 10.082, 6.278], [3.843, 5.244, 7.314], [5.893, 9.902, 20.469], [5.817, 7.188, 22.787], [5.815, 9.911, 22.594], [0.458, 1.743, 19.029], [9.316, 7.187, 22.786], [7.568, 4.701, 24.548], [0.712, 7.22, 19.313], [10.365, 1.75, 16.987], [9.319, 9.911, 22.594], [0.566, 2.261, 24.598], [9.316, 3.408, 24.175], [9.393, 4.495, 20.428], [7.616, 1.845, 19.084], [4.065, 4.702, 24.549], [9.314, 1.937, 22.786], [4.07, 6.92, 18.912], [4.065, 7.51, 24.601], [7.566, 2.26, 24.604], [9.331, 9.687, 20.448], [0.45, 0.689, 20.928], [2.646, 8.191, 19.582], [9.318, 8.658, 24.177], [0.567, 7.51, 24.6], [0.567, 9.952, 24.551], [7.323, 7.794, 17.254], [2.378, 4.552, 20.482], [7.204, 3.292, 20.383], [7.891, 0.045, 16.186], [7.619, 5.794, 20.913], [7.575, 8.571, 20.444], [0.529, 8.59, 20.818], [0.565, 4.702, 24.549], [2.317, 3.408, 24.175], [7.296, 1.826, 15.624], [4.082, 5.915, 20.928], [4.073, 0.047, 20.995], [7.566, 9.95, 24.551], [5.906, 0.615, 18.809], [1.98, 2.859, 17.67], [9.318, 4.661, 22.591], [0.3, 7.416, 14.633], [2.317, 9.91, 22.594], [5.817, 4.662, 22.592], [5.817, 1.937, 22.788], [7.57, 0.606, 20.934], [5.817, 3.408, 24.176], [7.566, 6.073, 23.075], [9.506, 8.344, 18.82], [9.32, 2.998, 19.109], [0.609, 5.833, 20.929], [2.317, 1.936, 22.786], [5.916, 5.875, 18.896], [4.066, 2.261, 24.601], [4.066, 0.821, 23.077], [5.827, 4.675, 20.491], [7.567, 7.509, 24.602], [2.315, 4.661, 22.592], [2.316, 8.657, 24.176], [4.11, 3.573, 19.815], [2.667, 1.4, 19.499], [0.565, 6.072, 23.074], [5.817, 8.658, 24.177], [0.565, 0.822, 23.076], [2.316, 7.188, 22.784], [4.066, 9.952, 24.552], [5.299, 8.495, 19.158], [7.104, 2.648, 17.328], [2.16, 9.962, 20.384], [2.288, 5.736, 18.879], [7.565, 0.822, 23.077], [4.066, 6.073, 23.074], [7.746, 7.107, 19.032], [3.008, 4.833, 12.398], [1.098, 2.667, 15.857], [2.616, 8.98, 15.249], [9.419, 5.855, 18.981], [5.84, 9.402, 16.929], [8.966, 2.329, 14.452], [10.078, 9.719, 16.848], [1.05, 7.648, 17.241], [3.94, 7.311, 16.941], [9.122, 0.484, 18.87], [1.74, 4.761, 13.633], [0.831, 3.357, 20.361], [3.45, 0.729, 15.078], [2.248, 7.262, 15.826], [3.793, 2.078, 18.184], [4.462, 5.384, 13.637], [5.501, 0.947, 15.351], [6.547, 3.751, 14.7], [1.04, -0.245, 18.605], [6.282, 5.448, 14.205], [3.475, 0.388, 16.98], [1.37, 0.944, 15.109], [2.515, 6.56, 9.291]]}, "run_times": ["melt and quench of 2 cells with the learned potential PET-MAD, 64 runs (167 atoms): 2,096 to 5,328 s each on 4 vCPUs (AMD EPYC, Intel Xeon).", "r²SCAN relaxation, 128 runs (167 atoms): 142 to 1,165 s each on 16 vCPUs (AMD EPYC, Intel Xeon).", "HSE06 single point, 4 runs (167 atoms): 651 to 1,505 s each on 16 vCPUs (AMD EPYC, Intel Xeon)."]}